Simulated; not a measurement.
{"formula": "KCrAs2OSe6", "space_group": "C2", "property": "electric field gradients and quadrupole couplings", "method": {"name": "r²SCAN+rVV10", "program": "dft", "known_error": "In our tests on 74 crystals, none a known magnet or with a U, 83 quadrupole couplings lay typically 10% from the measured ones, but small ones can be far off, and in four salts with nearly degenerate d orbitals Fe's Mössbauer splittings were mostly 1.6 to 3 times too large."}, "notes": ["The gradients are for atoms at rest. Vzz is the tensor's principal value of largest size. A coupling is the size of eQVzz/h, for the isotope's tabulated quadrupole moment Q (Stone, IAEA, INDC(NDS)-0833, 2021). A site's number counts its element's sites in the structure's order.", "The gradients are those of the magnetic state, whose order, uneven filling of the orbitals or slight distortion can give a site a gradient or an asymmetry that the structure's symmetry forbids. Where it makes a site's atoms differ, the largest is given. An NQR line leaves out the hyperfine field of that order, which would split it.", "The remaining notes are on the crystal's structure and ground state.", "Without a U, the gap in r²SCAN+rVV10 of a compound with moments on an open d shell can be several times too narrow.", "r²SCAN+rVV10 can choose the wrong magnetic order, or give one to a crystal that really has none."], "caution": "The crystal's structure or ground state is in some doubt; see the notes after the results.", "values": {"sites": {"K": {"Vzz_1e21_V_per_m2": -1.59, "asymmetry": 0.36, "isotope": "39K", "quadrupole_coupling_size_MHz": 2.32, "highest_NQR_line_MHz": 1.19}, "Cr": {"Vzz_1e21_V_per_m2": -0.87, "asymmetry": 0.59, "isotope": "53Cr", "quadrupole_coupling_size_MHz": 3.16, "highest_NQR_line_MHz": 1.67}, "As": {"Vzz_1e21_V_per_m2": 13.2, "asymmetry": 0.02, "Vzz_axis": "towards a neighbouring O", "isotope": "75As", "quadrupole_coupling_size_MHz": 99.1, "highest_NQR_line_MHz": 49.5}, "O": {"Vzz_1e21_V_per_m2": 13.8, "asymmetry": 0.68, "isotope": "17O", "quadrupole_coupling_size_MHz": 8.54, "highest_NQR_line_MHz": 2.38}, "Se1": {"Vzz_1e21_V_per_m2": 50.1, "asymmetry": 0.39}, "Se2": {"Vzz_1e21_V_per_m2": 46.8, "asymmetry": 0.43}, "Se3": {"Vzz_1e21_V_per_m2": 50.3, "asymmetry": 0.44}}}, "structure": {"cell": {"a": 8.562, "b": 10.757, "c": 6.458, "beta": 100.54}, "sites": [["K", "2a", 0, 0, 0], ["Cr", "2b", 0, 0.4739, 0.5], ["As", "4c", 0.1914, 0.8101, 0.57], ["O", "2b", 0, 0.8853, 0.5], ["Se", "4c", 0.1547, 0.6318, 0.7519], ["Se", "4c", 0.1718, 0.4614, 0.2225], ["Se", "4c", 0.1836, 0.3106, 0.716]], "relaxed_in": "r²SCAN+rVV10", "starting_structure": "a calculated one from the Open Quantum Materials Database"}, "ground_state": {"method": "r²SCAN+rVV10", "program": "dft", "energy_above_hull_meV_per_atom": 156, "magnetic_order": "antiferromagnetic"}, "notes_on_the_results": {"notes": ["Among the atoms of As, Vzz lies along 2 different directions.", "By Löwdin's projections, As's p orbital along the axis of Vzz holds 0.76 electrons, and the two across it 0.95 each on average. These counts move charge from anions to cations, so they compare only between sites with like neighbours, and to about 0.03 electron. In our tests an imbalance of under 0.2 electron followed the gradient poorly.", "The remaining notes are on the crystal's structure and ground state.", "The crystal's relaxation moved far from the starting structure."]}, "run_times": {"this_property": ["r²SCAN+rVV10 single point with electric field gradients (22 atoms, 72 k-points, spin-polarised): 87 s on 16 vCPUs (Intel Xeon).", "r²SCAN+rVV10 single point (22 atoms, 72 k-points, spin-polarised): 83 s on 16 vCPUs (Intel Xeon).", "Together these used 45 vCPU-minutes."]}}